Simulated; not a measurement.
{"formula": "Ni4Pt4Cu5", "space_group": "I4/m", "property": "plasma frequency and Fermi velocity", "method": {"name": "r²SCAN", "program": "The DFT code and BoltzTraP2 26.3.1", "known_error": "In our tests on 28 metals, its plasma frequencies missed the measured ones by 13% in the median and were mostly too high, most of all in the magnets Fe and FeSn, at 1.7 and 2.6 times the measured."}, "notes": ["BoltzTraP2 interpolated the bands from 1311 irreducible k-points. The sums over the Fermi surface are at 300 K, without spin–orbit coupling. The plasma frequency is Drude's, unscreened. All electrons are taken to have one mean free path λ, which isn't calculated. Correlations that make electrons heavier are left out.", "These are the figures of the magnetic order that is given, and can change much with that order.", "The remaining notes are on the crystal's structure and ground state.", "r²SCAN can give a metal moments that are too large, or that the real one lacks, and can choose the wrong order."], "structure": {"cell": {"a": 9.343, "c": 3.725}, "sites": [["Ni", "8h", 0.0764, 0.3933, 0], ["Pt", "8h", 0.146, 0.7668, 0], ["Cu", "2a", 0, 0, 0], ["Cu", "8h", 0.3092, 0.5406, 0]], "relaxed_in": "r²SCAN", "starting_structure": "a calculated one from the Alexandria database"}, "values": {"plasma_frequency_eV": 4.02, "rms_fermi_velocity_1e5_m_per_s": 3.2, "resistivity_times_mean_free_path_1e-16_ohm_m2": 14.1, "lowest_plasma_frequency_eV": 3.94, "highest_plasma_frequency_eV": 4.05, "resistivity_times_mean_free_path_along_best_axis_1e-16_ohm_m2": 13.5, "resistivity_times_mean_free_path_along_worst_axis_1e-16_ohm_m2": 14.5, "spin_polarisation_of_current_percent": 64}, "ground_state": {"method": "r²SCAN", "program": "dft", "energy_above_hull_meV_per_atom": 42, "magnetic_order": "ferromagnetic"}, "notes_on_the_results": {"notes": ["The plasma frequency is 4.05 eV in the ab plane and 3.94 along c, with a root mean square of 4.02.", "The resistivity times λ is 14.5 × 10⁻¹⁶ Ω m² in the ab plane and 13.5 along c, with a harmonic mean of 14.1.", "The mean plasma frequency is 3.64 eV for the majority spin and 1.70 eV for the minority spin, which add in squares. In these sums the two spins have 0.13 and 0.62 states per eV and atom, with root-mean-square velocities of 6.92 and 1.49 × 10⁵ m/s. With one relaxation time, the current's spin polarisation is 64%, in favour of the majority spin."]}, "run_times": {"this_property": ["r²SCAN single point with band energies, 12 runs (13 atoms, 648 k-points, spin-polarised): from 30 s (bands at 264 k-points) to 1.7 min (bands at 262 k-points) on 16 vCPUs, summing to 11 min.", "BoltzTraP2, band interpolation and Boltzmann transport, 4 runs (13 atoms): from 31 s (17 bands, 96 irreducible k-points) to 39 s (18 bands, 1,311 irreducible k-points) on 4 vCPUs (AMD EPYC), summing to 2.3 min.", "Together these used 3.0 vCPU-hours."]}}